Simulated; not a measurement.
{"molecule": "As(OH)", "what": "The cross section and rate for the ionisation of hydroxoarsenic by electrons, with its polarisability, in the gas", "formula": "HAsO", "ligands": {"OH": "hydroxo"}, "about": "Each species is calculated as one molecule in vacuum, in its lowest form found. Molecules are chosen to fill series, and some have never been made.", "series": ["The ions of M(OH), in the gas", "The ions of AsX, in the gas", "The ions of AsOₙ(OH), in the gas", "The ions of AsHₙ(OH), in the gas", "The ions of As(OH)ₙ, in the gas"], "method": {"structure": "The lowest form found of the neutral, a triplet, from starts that the learned potential OrbMol-v2 proposed. It was relaxed in ωB97X-D3(BJ), in PySCF.", "cross_section": "The binary-encounter-Bethe (BEB) model of Kim and Rudd (Phys. Rev. A 50, 3954), a formula with no fitted constant, on the binding and kinetic energies of Hartree–Fock orbitals from PySCF 2.15.1. Those are in def2-TZVP. The level with the largest share (96%) of the orbital that ωB97X-D3(BJ)'s ion lacks is moved to ωB97M-V's vertical ionisation energy, as is any that lies above that, and the others keep Hartree–Fock's energies, which are often too deep. The rates depend strongly on those levels, so they're rougher than the peak. It's the total over all the ions that a collision gives, but leaves out excitation followed by autoionisation. Orbitals of like energies are listed together. Atoms beyond Ne have that basis uncontracted, and SBKJC core potentials, after Huo and Kim (Chem. Phys. Lett. 319, 576). Ionisation from those cores is left out.", "on_G₀W₀'s_levels": "The same sum, on ωB97X-D3(BJ)'s orbitals in that basis, with their binding energies from PySCF's G₀W₀ (density-fitted, by analytic continuation), and with no level moved. Each estimates a band of the photoelectron spectrum, without spin–orbit coupling, though beyond about 20 eV a real band often breaks up into satellites. Levels that DFT puts deeper than 40 eV only keep DFT's energies, and are marked so. A level's make-up is Löwdin's, in the free atoms' orbitals. Each spin has levels of its own, which only roughly stand for the ion's multiplets.", "dipole_and_polarisability": "ωB97M-V without its VV10 term, in PySCF, with all electrons in x2c-TZVPPall and diffuse functions. The polarisability is the electronic part alone, from the dipole in small static fields."}, "checks_against_measurements": ["On 13 measured peak cross sections of main-group molecules (etchants, CO2 and halides of Si, Ga, Ge and Sn), BEB on Hartree–Fock's levels is off by a mean of 1.54 Å² (20.6%), and it misses the limits that were set beforehand (20% in values, 50% in their differences, and 85% of those with the right sign). Its mean signed error is -9.8%, and its largest is 3.71 Å². Its differences between related molecules are 38% off, and 10 of the 11 that are clearly not zero have the right sign. On those 13, BEB on G₀W₀'s levels is off by 22.7%, and misses the limits too. On 7 more (alcohols, oxides of nitrogen and C2H2), which are too few to judge, the two are off by 12.5% and 20.6%, or 16.1% and 19.5% with a rough value for SiMe4.", "The rates, and the cross sections away from the peak, aren't checked.", "On 240 measured photoelectron bands up to 20 eV, of 50 small closed-shell molecules with no metal (matched in order), G₀W₀ is off by a mean of 0.24 eV (1.6%) and at most 1.0 eV, which passes the limit of 3% that was set beforehand. On 58 measured first bands of closed shells, many with heavy atoms, G₀W₀ is off by a mean of 0.15 eV (1.3%) and at most 0.5 eV, which passes the limit of 3% that was set beforehand. Radicals' aren't checked.", "On 16 measured polarisabilities (of hydrides, halides, three metallocenes and OsO4), ωB97M-V is off by a mean of 0.31 Å³ (3.6%), which passes the limit of 6% that was set beforehand, as do its trends. It had no case like this one, so this counts as unchecked."], "vertical_ionisation_energy_eV": {"ωB97M-V": 8.49, "PBE0-D3(BJ)": 8.63, "r²SCAN-D4": 8.66, "B2GP-PLYP-D3(BJ)": 8.5, "CCSD(T)": 8.55}, "Hartree–Fock_orbitals_[binding_eV,kinetic_eV,electrons]": [[9.1, 21.7, 1, "moved to the ionisation energy"], [9.5, 18.0, 1], [12.7, 33.8, 1], [13.7, 55.2, 1], [14.2, 45.8, 1], [15.1, 54.4, 1], [16.2, 45.8, 1], [17.8, 47.7, 1], [20.0, 36.4, 1], [22.6, 23.2, 1], [36.3, 70.1, 2], [559.7, 794.5, 2]], "BEB_cross_section_Å²": {"10 eV": 0.235, "12 eV": 0.681, "15 eV": 1.36, "20 eV": 2.55, "30 eV": 4.18, "50 eV": 5.37, "70 eV": 5.56, "100 eV": 5.33, "200 eV": 4.17, "500 eV": 2.43, "1000 eV": 1.47}, "its_peak": {"eV": 68, "Å²": 5.56}, "BEB_rate_coefficient_for_Maxwellian_electrons_m³_per_s": {"kT = 2 eV": {"value": 3.2e-16, "with_the_methods'_highest_and_lowest_ionisation_energies": [3e-16, 3.2e-16]}, "kT = 3 eV": {"value": 2e-15, "with_the_methods'_highest_and_lowest_ionisation_energies": [1.9e-15, 2e-15]}, "kT = 5 eV": {"value": 1e-14, "with_the_methods'_highest_and_lowest_ionisation_energies": [1e-14, 1e-14]}, "kT = 10 eV": {"value": 4.5e-14, "with_the_methods'_highest_and_lowest_ionisation_energies": [4.4e-14, 4.5e-14]}}, "on_G₀W₀'s_levels": {"G₀W₀_levels_[binding_eV,kinetic_eV,electrons,make-up]": [[8.6, 24.2, 1, "83% As 4p"], [9.1, 19.0, 1, "91% As 4p"], [12.4, 43.3, 1, "57% O 2p, 21% As 4s"], [12.4, 54.0, 1, "89% O 2p"], [13.3, 50.3, 2, "76% O 2p"], [15.3, 44.2, 1, "50% O 2p, 24% As 4s"], [16.4, 46.9, 1, "55% O 2p"], [19.0, 32.2, 1, "47% O 2p, 44% As 4s"], [20.2, 24.6, 1, "64% As 4s, 30% O 2p"], [31.4, 70.2, 2, "72% O 2s"], [523.4, 793.9, 2, "100% O 1s", "DFT's"]], "BEB_cross_section_Å²": {"10 eV": 0.256, "12 eV": 0.7, "15 eV": 1.5, "20 eV": 2.8, "30 eV": 4.55, "50 eV": 5.84, "70 eV": 6.03, "100 eV": 5.77, "200 eV": 4.5, "500 eV": 2.62, "1000 eV": 1.58}, "its_peak": {"eV": 68, "Å²": 6.03}, "BEB_rate_coefficient_for_Maxwellian_electrons_m³_per_s": {"kT = 2 eV": 3.4e-16, "kT = 3 eV": 2.1e-15, "kT = 5 eV": 1.1e-14, "kT = 10 eV": 4.9e-14}, "agreement": "Its first level, at 8.61 eV, is 1% above ωB97M-V's vertical ionisation energy without its spin–orbit shift. Its peak is 8% above that on Hartree–Fock's levels, and its rate at kT = 3 eV is 8% above theirs."}, "in_ωB97M-V": {"dipole_moment_D": 1.37, "mean_polarisability_Å³": 5.49}, "atoms_in_ωB97X-D3(BJ)_Å": "As 0.000 0.000 0.000; O -0.793 0.275 -1.572; H -0.315 0.899 -2.128", "run_times": ["ωB97X-D3(BJ) relaxations of a neutral species, with its vibrations, and its single points in four functionals and with spin–orbit coupling, and its ions at that structure, its Hartree–Fock orbitals and its dipole in small fields, in PySCF (3 atoms): 98 s on 4 vCPUs (AMD EPYC).", "ωB97X-D3(BJ) single points of a neutral and its cation, with the neutral's Hartree–Fock orbitals and G0W0 levels, in PySCF (3 atoms): 15 s on 4 vCPUs (AMD EPYC)."]}